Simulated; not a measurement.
{"formula": "Sr13Si14O", "space_group": "C2/m", "property": "surface energy and work function", "of": {"face": "(0 0 1)", "termination": "half a plane of SrO, with Si at 0.54 Å beneath it as cut"}, "method": {"name": "r²SCAN on a slab", "program": "dft", "known_error": "In our r²SCAN tests, work functions were 0.2 eV too low on average and up to 0.7 (37 faces of 16 crystals), and five elements' mean surface energies within 21% of measurement; compounds' are untested."}, "notes": ["The surface stress is rough: in our test on one face of a metal, it went from 0.8 to 1.9 N/m with the mesh and the thickness.", "The cut leaves half of one plane on each side, and a face that ends in a whole plane can have very different values.", "The slab is bare and stoichiometric. A learned potential (PET-OMat) chose its cut and starting positions, from which r²SCAN relaxed it. A reconstruction may have been missed, and no other thickness was tried."], "caution": "Some of these results are doubtful; see the notes after them.", "values": {"surface_energy_J_per_m2": 0.75, "work_function_eV": 2.8, "tensile_surface_stress_averaged_over_directions_N_per_m": 0.8, "outer_atoms_move_out_from_slab_middle_A": {"Sr": 0.17, "O": -0.31}}, "structure": {"cell": {"a": 22.078, "b": 4.828, "c": 16.876, "beta": 125.16}, "sites": [["Sr", "2a", 0, 0, 0], ["Sr", "4i", 0.31, 0, 0.1115], ["Sr", "4i", 0.3097, 0, 0.3574], ["Sr", "4i", 0.3175, 0, 0.6091], ["Sr", "4i", 0.3484, 0, 0.8845], ["Sr", "4i", 0.4976, 0, 0.1491], ["Sr", "4i", 0.4983, 0, 0.38], ["Si", "4i", 0.0634, 0, 0.3096], ["Si", "4i", 0.0667, 0, 0.5505], ["Si", "4i", 0.0695, 0, 0.7902], ["Si", "4i", 0.1299, 0, 0.2376], ["Si", "4i", 0.1318, 0, 0.9608], ["Si", "4i", 0.1363, 0, 0.4833], ["Si", "4i", 0.1421, 0, 0.725], ["O", "2b", 0, 0.5, 0]], "relaxed_in": "r²SCAN", "starting_structure": "a guess, made by putting other elements into another crystal's structure, and relaxing or resizing it with learned potentials", "slab": {"atoms": 56, "thickness_A": 13.8, "surface_cell": {"a": 4.83, "b": 22.08, "gamma": 90.0}}}, "ground_state": {"method": "r²SCAN", "program": "dft", "energy_above_hull_meV_per_atom": 6, "magnetic_order": "none"}, "notes_on_the_results": {"notes": ["Those differ slightly, which adds to the error of any difference between the runs, and can by itself fail a check.", "The cut breaks 15.0 Sr–Si (3.23 to 3.39 Å), 11.3 Sr–Sr (3.51 to 3.94 Å) and 3.8 Sr–O (2.55 to 2.74 Å) bonds per nm², for the two new faces together.", "Another cut of this face gives 0.75 J/m², as the mean of its two sides."]}, "run_times": {"this_property": ["The learned potential PET-OMat, first guess at the structure, which DFT may not use (28 atoms): 11 s on 4 vCPUs (AMD EPYC).", "The learned potential PET-OMat, screening and relaxations of candidate slabs, 5 runs: from 10 s (at most 112 atoms) to 9.3 min (at most 112 atoms, 14 faces) on 16 vCPUs (AMD EPYC), summing to 14 min.", "r²SCAN relaxation in a fixed cell, 4 runs (cell with vacuum): from 81 s (56 atoms, 16 k-points, 5 steps) to 2.8 min (140 atoms, 6 k-points, 5 steps) on 16 vCPUs (AMD EPYC), summing to 7.3 min.", "r²SCAN single point (56 atoms, 48 k-points, cell with vacuum): 2.7 min on 16 vCPUs (AMD EPYC).", "r²SCAN single point, 7 runs: from 60 s (28 atoms, 60 k-points, cell with vacuum) to 3.0 min (56 atoms, 180 k-points) on 16 vCPUs (AMD EPYC), summing to 14 min.", "Together these used 10 vCPU-hours.", "These runs were for 4 cuts of its faces together."]}}